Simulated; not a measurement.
{"formula": "K2AgCdBr5", "space_group": "Cmc2_1", "property": "Bader charges", "method": {"name": "r²SCAN+rVV10, with Bader's analysis of the density", "program": "our DFT code", "known_error": "In our tests on over 100 crystals, our DFT code's and VASP's mean charges of an element differed by 0.01 e in the median, and by about 0.3 e at most, in perchlorates, where our DFT code's match a calculation with all the electrons."}, "notes": ["Sites are numbered by element in the order of the structure's list, and are given only where an element's atoms differ by 0.05 e or more.", "A Bader charge is not an oxidation state: in a salt it's usually smaller, and in an alloy it also counts how the atoms share the space.", "Our own script averages the atoms' charges, and gives any maximum of the density on a bond between two like atoms of a non-metal or metalloid to those atoms.", "The remaining notes are on the crystal's structure and ground state.", "r²SCAN+rVV10 puts Cu's and Ag's filled d levels too high, so such a compound's gap is typically 1 to 2 eV too narrow, and can close."], "caution": "The crystal's structure or ground state is in some doubt; see the notes after the results.", "values": {"mean_charges_e": {"K": 0.85, "Ag": 0.48, "Cd": 1.04, "Br": -0.64}, "charges_of_unlike_sites_e": {"Br1": -0.57, "Br2": -0.63, "Br3": -0.62, "Br4": -0.71, "Br5": -0.69}, "mean_basin_volumes_Å3": {"K": 21.1, "Ag": 21.9, "Cd": 18.4, "Br": 36.7}}, "structure": {"cell": {"a": 4.332, "b": 19.414, "c": 12.647}, "sites": [["K", "4a", 0, 0.109, 0], ["K", "4a", 0, 0.13, 0.3736], ["Ag", "4a", 0, 0.2292, 0.7028], ["Cd", "4a", 0, 0.4091, 0.1592], ["Br", "4a", 0, 0.033, 0.7432], ["Br", "4a", 0, 0.3114, 0.3328], ["Br", "4a", 0, 0.2925, 0.0431], ["Br", "4a", 0, 0.3648, 0.6874], ["Br", "4a", 0, 0.4808, 0.9782]], "relaxed_in": "r²SCAN+rVV10", "starting_structure": "a calculated one from the Alexandria database"}, "ground_state": {"method": "r²SCAN+rVV10", "program": "our DFT code", "energy_above_hull_meV_per_atom": 26, "magnetic_order": "none"}, "notes_on_the_results": {"notes": ["The remaining notes are on the crystal's structure and ground state.", "The crystal's relaxation moved far from the starting structure."]}, "run_times": {"this_property": ["Our DFT code, r²SCAN+rVV10 single point with Bader charges (18 atoms, 80 k-points): 43 s on 16 vCPUs (Intel Xeon)."]}}